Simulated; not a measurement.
{"material": "amorphous Sc₀.₆Zr₀.₄O₁.₇ on Si", "family": "amorphous insulators on silicon, germanium and other cubic channels", "design": {"channel": "Si", "host": "Sc", "guest": "Zr", "share": 0.4, "nitrogen": 0}, "what": "one periodic stack of amorphous Sc₀.₆Zr₀.₄O₁.₇ and Si(001), with two interfaces", "formula": "Sc26Zr17O89Si88", "method": "A stack is periodic, with two abrupt interfaces on Si(001), and has no native oxide, interlayer, hydrogen or fixed charge. The insulator has just enough extra anions to take the electrons of the faces' cut bonds. The insulator was melted and quenched between the faces by the learned potential PET-MAD, with every mass set to 25 u, under restraints that keep the channel whole, its back bonds free of anions, the anions apart and the film unpolarised. Then r²SCAN relaxed it for up to about eight steps at one k-point, with the channel's inner planes held, and lined up the two sides by the potentials at their atoms. The insulator's edges are medians over 6 cells of the glass alone, which PET-MAD quenched and r²SCAN relaxed. They are from PBE0 with 1/ε∞ of exact exchange, in one snapshot of PET-MAD's zero-point and 300 K vibrations. The channel's edges are HSE06's at r²SCAN's lattice, with the valence edge raised as spin–orbit coupling raises r²SCAN's. The code is our DFT code, but for the channel's lattice and spin–orbit shift and the glass's ε∞, which are VASP's.", "check_against_measurements": {"summary": "This method failed its check, against internal photoemission from one group on 12 channels and photoemission from seven groups on silicon. Between channels, a change in the insulator's conduction edge over the channel's valence edge was 0.68 eV off (root mean square), where 0.5 was allowed and predicting no change gives 0.70. A change of insulator was 0.69 eV off for electrons, against 0.64, and 0.87 for holes, against 0.92. Without silica, both were about twice as far off as predicting no change. Against internal photoemission, the conduction edges of insulators other than silica lay 0.5 eV too low on silicon, on average, and 0.5 eV too high on germanium. Barriers for holes were 0.7 eV too high on average, and Al₂O₃'s and HfO₂'s on silicon 0.9 to 2.3 eV too high. Nine of the alloy channels weren't compared, SiGe among them. The channel's gap, which the barrier for electrons subtracts, is unchecked, as are the density, the permittivity and the bonds.", "properties": {}}, "caveats": ["The potential feels no long-range field, and it sets where the ions near the interface end up, and so the interface's dipole. Melting eight pairs again in r²SCAN moved their mean barriers by up to 0.7 eV, and the standard errors leave that out.", "A stack has a gap if r²SCAN gives it over 0.3 eV at its one k-point. The others are averaged in, and the mean is unsound if they are the majority.", "By our own rule, a cell is partly crystallised if its cations' strongest Bragg peak is over half a perfect crystal's. Glassy ones have 0.15 to 0.4 of it, and some lie between.", "The hybrid's gaps of these glasses can miss those of real films by about 2 eV either way. Silica's is 9.9 eV against a measured 8.9 (Afanas'ev and Stesmans, 2000)."], "against_photoemission": "This very pair wasn't compared. In the check's Sc₂O₃ on Si, the insulator's conduction edge over the channel's valence edge is 0.33 eV below one group's measured value, and the barrier for holes is 0.51 eV above what follows from that group's gap of the insulator. This design may miss by another amount.", "this_stack": {"electron_barrier_ev": 1.738, "hole_barrier_ev": 2.782, "r2scan_gap_at_one_k_point_ev": 1.124}, "mean_of_all_stacks": {"electron_barrier_ev": 1.324, "hole_barrier_ev": 3.195, "percent_with_a_gap": 100.0}, "partly_crystallised": false, "strongest_bragg_peak_of_the_cations": 0.227, "mean_atom_of_the_channel_faces": {"bonds_to_insulator_anions": 2.0, "bonds_to_insulator_cations": 0.0, "bonds_along_the_face": 0.0, "share_with_under_four_bonds": 0.0}, "largest_force_left_ev_angstrom": 0.071, "quench_ps": 14.7, "structure_from_learned_potential": {"lattice_angstrom": [[10.88, 0.0, 0.0], [0.0, 10.88, 0.0], [0.0, 0.0, 29.822]], "sites_fractional": [["Si", 0.9969, 0.9807, 0.4534], ["Si", 0.2782, 0.2929, 0.4633], ["Si", 0.0158, 0.5275, 0.4643], ["Si", 0.2234, 0.7331, 0.456], ["Si", 0.514, 0.0394, 0.464], ["Si", 0.7349, 0.2268, 0.4519], ["Si", 0.491, 0.4897, 0.4512], ["Si", 0.7748, 0.7772, 0.4587], ["Si", 0.1229, 0.3826, 0.4168], ["Si", 0.3709, 0.1356, 0.4155], ["Si", 0.1239, 0.8679, 0.4064], ["Si", 0.3708, 0.6283, 0.4109], ["Si", 0.6256, 0.3708, 0.4081], ["Si", 0.877, 0.1174, 0.4094], ["Si", 0.6202, 0.8839, 0.4176], ["Si", 0.8752, 0.6267, 0.4141], ["Si", 0.003, 0.2527, 0.3676], ["Si", 0.2527, 0.0034, 0.3668], ["Si", 0.9954, 0.7458, 0.3637], ["Si", 0.2469, 0.4998, 0.366], ["Si", 0.4967, 0.2476, 0.3646], ["Si", 0.747, 0.9959, 0.3655], ["Si", 0.5011, 0.7545, 0.3678], ["Si", 0.7518, 0.5016, 0.366], ["Si", 0.125, 0.125, 0.3192], ["Si", 0.375, 0.375, 0.3192], ["Si", 0.125, 0.625, 0.3192], ["Si", 0.375, 0.875, 0.3192], ["Si", 0.625, 0.125, 0.3192], ["Si", 0.875, 0.375, 0.3192], ["Si", 0.625, 0.625, 0.3192], ["Si", 0.875, 0.875, 0.3192], ["Si", 0.0, 0.0, 0.2736], ["Si", 0.25, 0.25, 0.2736], ["Si", 0.0, 0.5, 0.2736], ["Si", 0.25, 0.75, 0.2736], ["Si", 0.5, 0.0, 0.2736], ["Si", 0.75, 0.25, 0.2736], ["Si", 0.5, 0.5, 0.2736], ["Si", 0.75, 0.75, 0.2736], ["Si", 0.125, 0.375, 0.228], ["Si", 0.375, 0.125, 0.228], ["Si", 0.125, 0.875, 0.228], ["Si", 0.375, 0.625, 0.228], ["Si", 0.625, 0.375, 0.228], ["Si", 0.875, 0.125, 0.228], ["Si", 0.625, 0.875, 0.228], ["Si", 0.875, 0.625, 0.228], ["Si", 0.0, 0.25, 0.1824], ["Si", 0.25, 0.0, 0.1824], ["Si", 0.0, 0.75, 0.1824], ["Si", 0.25, 0.5, 0.1824], ["Si", 0.5, 0.25, 0.1824], ["Si", 0.75, 0.0, 0.1824], ["Si", 0.5, 0.75, 0.1824], ["Si", 0.75, 0.5, 0.1824], ["Si", 0.125, 0.125, 0.1368], ["Si", 0.375, 0.375, 0.1368], ["Si", 0.125, 0.625, 0.1368], ["Si", 0.375, 0.875, 0.1368], ["Si", 0.625, 0.125, 0.1368], ["Si", 0.875, 0.375, 0.1368], ["Si", 0.625, 0.625, 0.1368], ["Si", 0.875, 0.875, 0.1368], ["Si", 0.0021, 0.9984, 0.0892], ["Si", 0.2496, 0.2491, 0.0899], ["Si", 0.0019, 0.496, 0.089], ["Si", 0.25, 0.7516, 0.0915], ["Si", 0.5002, 0.9995, 0.0922], ["Si", 0.7543, 0.2462, 0.0916], ["Si", 0.5024, 0.4995, 0.0904], ["Si", 0.7521, 0.7469, 0.0896], ["Si", 0.1284, 0.3691, 0.0413], ["Si", 0.3747, 0.1211, 0.046], ["Si", 0.1317, 0.8768, 0.0427], ["Si", 0.3763, 0.6282, 0.0465], ["Si", 0.6297, 0.3703, 0.0467], ["Si", 0.8766, 0.1221, 0.0434], ["Si", 0.6255, 0.8765, 0.0466], ["Si", 0.8718, 0.617, 0.0419], ["Si", 0.9807, 0.262, 0.9957], ["Si", 0.2754, 0.9863, 0.9951], ["Si", 0.0307, 0.7192, 0.0033], ["Si", 0.2458, 0.5149, 0.9996], ["Si", 0.5206, 0.2266, 0.0035], ["Si", 0.7293, 0.0156, 0.9994], ["Si", 0.4792, 0.776, 0.0023], ["Si", 0.7654, 0.4658, 0.9957], ["O", 0.0416, 0.8847, 0.5693], ["Sc", 0.7418, 0.0791, 0.8744], ["Zr", 0.8527, 0.8676, 0.5504], ["O", 0.3567, 0.2593, 0.8698], ["O", 0.3515, 0.439, 0.8133], ["O", 0.2016, 0.6845, 0.6299], ["O", 0.2645, 0.8157, 0.4987], ["Zr", 0.0787, 0.6091, 0.9071], ["O", 0.9567, 0.487, 0.5118], ["O", 0.0062, 0.7254, 0.8602], ["O", 0.7232, 0.9829, 0.5631], ["O", 0.1248, 0.4191, 0.9006], ["O", 0.2408, 0.0459, 0.9467], ["O", 0.8438, 0.265, 0.7419], ["O", 0.8919, 0.3803, 0.8239], ["O", 0.3949, 0.6244, 0.677], ["Zr", 0.6108, 0.6277, 0.9079], ["Sc", 0.2013, 0.2276, 0.7153], ["O", 0.7065, 0.9338, 0.83], ["Sc", 0.5016, 0.4736, 0.703], ["O", 0.9869, 0.2803, 0.5829], ["Sc", 0.0516, 0.934, 0.7238], ["Zr", 0.5773, 0.1158, 0.5621], ["O", 0.5002, 0.4843, 0.8859], ["O", 0.0447, 0.5752, 0.7875], ["O", 0.0297, 0.1991, 0.8562], ["O", 0.4395, 0.5894, 0.5732], ["Sc", 0.5958, 0.3, 0.9067], ["O", 0.5306, 0.7044, 0.8495], ["Sc", 0.8262, 0.1871, 0.6808], ["O", 0.0883, 0.4728, 0.7024], ["O", 0.0964, 0.9524, 0.6555], ["O", 0.7135, 0.7882, 0.6809], ["O", 0.3144, 0.8797, 0.5913], ["Sc", 0.2055, 0.4706, 0.7643], ["Sc", 0.0241, 0.0977, 0.6178], ["O", 0.6292, 0.1254, 0.9917], ["O", 0.7429, 0.7426, 0.5122], ["Sc", 0.5111, 0.1399, 0.6909], ["O", 0.3422, 0.8298, 0.8004], ["O", 0.7828, 0.5739, 0.7157], ["O", 0.8832, 0.375, 0.9821], ["Sc", 0.7067, 0.0339, 0.7656], ["O", 0.9265, 0.9719, 0.8773], ["O", 0.5905, 0.7641, 0.5965], ["O", 0.0173, 0.2067, 0.9465], ["Sc", 0.909, 0.8749, 0.8127], ["O", 0.1301, 0.6111, 0.9828], ["O", 0.9961, 0.7595, 0.9517], ["Zr", 0.9616, 0.6012, 0.7236], ["O", 0.5691, 0.5624, 0.4887], ["O", 0.5818, 0.1731, 0.7616], ["O", 0.03, 0.2142, 0.6717], ["O", 0.008, 0.7627, 0.7007], ["Sc", 0.5241, 0.8774, 0.8222], ["O", 0.552, 0.4003, 0.7644], ["Sc", 0.0814, 0.0711, 0.8987], ["O", 0.4593, 0.0245, 0.515], ["O", 0.3238, 0.1443, 0.6696], ["Zr", 0.6063, 0.6243, 0.5506], ["O", 0.2553, 0.9162, 0.7242], ["Zr", 0.519, 0.5406, 0.8124], ["Zr", 0.3875, 0.7734, 0.7297], ["Sc", 0.7608, 0.6307, 0.6461], ["O", 0.5416, 0.722, 0.9572], ["O", 0.8433, 0.7197, 0.7838], ["O", 0.4286, 0.8587, 0.6702], ["Zr", 0.256, 0.0025, 0.7915], ["O", 0.3776, 0.8775, 0.985], ["O", 0.6073, 0.5282, 0.65], ["Sc", 0.9831, 0.2145, 0.7888], ["O", 0.7635, 0.7066, 0.8877], ["O", 0.8127, 0.3412, 0.6445], ["O", 0.2364, 0.2639, 0.5144], ["O", 0.593, 0.2975, 0.8396], ["Sc", 0.9998, 0.3868, 0.6421], ["O", 0.5553, 0.3045, 0.6753], ["Sc", 0.876, 0.5832, 0.832], ["O", 0.631, 0.1359, 0.4778], ["Zr", 0.853, 0.3625, 0.5479], ["O", 0.7329, 0.5036, 0.5741], ["O", 0.3918, 0.3906, 0.4717], ["O", 0.2325, 0.6161, 0.8682], ["Zr", 0.2024, 0.9427, 0.5416], ["O", 0.92, 0.5212, 0.8962], ["O", 0.8213, 0.2873, 0.4894], ["Sc", 0.8643, 0.8336, 0.9145], ["O", 0.8884, 0.8812, 0.4759], ["Sc", 0.6368, 0.3672, 0.6196], ["O", 0.2161, 0.0224, 0.8589], ["O", 0.2017, 0.0971, 0.5867], ["Sc", 0.2359, 0.5282, 0.6645], ["O", 0.4323, 0.0485, 0.8265], ["O", 0.1966, 0.3921, 0.6207], ["O", 0.1257, 0.3146, 0.7715], ["Sc", 0.1728, 0.7169, 0.8106], ["O", 0.5249, 0.6374, 0.7527], ["O", 0.9466, 0.5775, 0.6463], ["Zr", 0.4079, 0.7298, 0.6166], ["O", 0.253, 0.6524, 0.7523], ["O", 0.0909, 0.8731, 0.7917], ["O", 0.8594, 0.0449, 0.6353], ["Sc", 0.6987, 0.9372, 0.6393], ["Sc", 0.6936, 0.7278, 0.7418], ["O", 0.1051, 0.0922, 0.7557], ["O", 0.569, 0.1064, 0.898], ["Sc", 0.2842, 0.9738, 0.6528], ["Zr", 0.2753, 0.2668, 0.5797], ["O", 0.1224, 0.632, 0.4746], ["O", 0.5666, 0.8753, 0.7578], ["O", 0.7886, 0.1562, 0.8146], ["O", 0.0803, 0.0239, 0.4954], ["O", 0.7734, 0.9578, 0.9517], ["Zr", 0.7249, 0.3277, 0.7908], ["O", 0.8483, 0.7726, 0.6051], ["O", 0.6896, 0.4908, 0.9494], ["O", 0.3327, 0.157, 0.7588], ["O", 0.3186, 0.4041, 0.713], ["O", 0.5539, 0.0582, 0.6243], ["Sc", 0.0373, 0.7631, 0.6319], ["Zr", 0.3075, 0.4359, 0.8864], ["Zr", 0.9419, 0.3328, 0.8906], ["O", 0.4551, 0.2605, 0.5804], ["O", 0.7004, 0.2531, 0.5676], ["O", 0.7778, 0.2516, 0.9039], ["O", 0.7002, 0.5167, 0.8201], ["O", 0.6873, 0.0602, 0.6961], ["Zr", 0.4446, 0.2493, 0.8007], ["Sc", 0.3823, 0.0916, 0.892], ["O", 0.8819, 0.9699, 0.7559], ["O", 0.4713, 0.2792, 0.9566], ["O", 0.3121, 0.4864, 0.9529]]}, "structure_after_r2scan": {"lattice_angstrom": [[10.88, 0.0, 0.0], [0.0, 10.88, 0.0], [0.0, 0.0, 29.822]], "sites_fractional": [["Si", 0.994, 0.9804, 0.453], ["Si", 0.2757, 0.2932, 0.4595], ["Si", 0.0156, 0.5288, 0.4617], ["Si", 0.2224, 0.735, 0.455], ["Si", 0.518, 0.0389, 0.4621], ["Si", 0.7365, 0.2292, 0.4502], ["Si", 0.4888, 0.4899, 0.4507], ["Si", 0.7728, 0.7779, 0.4578], ["Si", 0.1218, 0.384, 0.4148], ["Si", 0.3715, 0.1342, 0.4151], ["Si", 0.1232, 0.8701, 0.4062], ["Si", 0.371, 0.6302, 0.4109], ["Si", 0.6258, 0.3737, 0.408], ["Si", 0.8781, 0.1189, 0.4088], ["Si", 0.6203, 0.8838, 0.4165], ["Si", 0.8736, 0.628, 0.4134], ["Si", 0.0031, 0.2529, 0.3665], ["Si", 0.2529, 0.0035, 0.3661], ["Si", 0.9955, 0.7466, 0.3634], ["Si", 0.2478, 0.5016, 0.3653], ["Si", 0.4977, 0.2483, 0.3645], ["Si", 0.7481, 0.9965, 0.365], ["Si", 0.5011, 0.7542, 0.367], ["Si", 0.7519, 0.5021, 0.3653], ["Si", 0.125, 0.125, 0.3192], ["Si", 0.375, 0.375, 0.3192], ["Si", 0.125, 0.625, 0.3192], ["Si", 0.375, 0.875, 0.3192], ["Si", 0.625, 0.125, 0.3192], ["Si", 0.875, 0.375, 0.3192], ["Si", 0.625, 0.625, 0.3192], ["Si", 0.875, 0.875, 0.3192], ["Si", 0.0, 0.0, 0.2736], ["Si", 0.25, 0.25, 0.2736], ["Si", 0.0, 0.5, 0.2736], ["Si", 0.25, 0.75, 0.2736], ["Si", 0.5, 0.0, 0.2736], ["Si", 0.75, 0.25, 0.2736], ["Si", 0.5, 0.5, 0.2736], ["Si", 0.75, 0.75, 0.2736], ["Si", 0.125, 0.375, 0.228], ["Si", 0.375, 0.125, 0.228], ["Si", 0.125, 0.875, 0.228], ["Si", 0.375, 0.625, 0.228], ["Si", 0.625, 0.375, 0.228], ["Si", 0.875, 0.125, 0.228], ["Si", 0.625, 0.875, 0.228], ["Si", 0.875, 0.625, 0.228], ["Si", 0.0, 0.25, 0.1824], ["Si", 0.25, 0.0, 0.1824], ["Si", 0.0, 0.75, 0.1824], ["Si", 0.25, 0.5, 0.1824], ["Si", 0.5, 0.25, 0.1824], ["Si", 0.75, 0.0, 0.1824], ["Si", 0.5, 0.75, 0.1824], ["Si", 0.75, 0.5, 0.1824], ["Si", 0.125, 0.125, 0.1368], ["Si", 0.375, 0.375, 0.1368], ["Si", 0.125, 0.625, 0.1368], ["Si", 0.375, 0.875, 0.1368], ["Si", 0.625, 0.125, 0.1368], ["Si", 0.875, 0.375, 0.1368], ["Si", 0.625, 0.625, 0.1368], ["Si", 0.875, 0.875, 0.1368], ["Si", 0.0019, 0.9985, 0.0895], ["Si", 0.2496, 0.2487, 0.0903], ["Si", 0.0014, 0.4957, 0.0891], ["Si", 0.2512, 0.7511, 0.0917], ["Si", 0.5009, 0.9987, 0.0924], ["Si", 0.753, 0.2466, 0.0914], ["Si", 0.503, 0.4995, 0.0904], ["Si", 0.7521, 0.7466, 0.0896], ["Si", 0.1287, 0.3693, 0.0416], ["Si", 0.3736, 0.1196, 0.0465], ["Si", 0.132, 0.8767, 0.0433], ["Si", 0.3782, 0.629, 0.0464], ["Si", 0.6274, 0.3697, 0.0458], ["Si", 0.875, 0.121, 0.0435], ["Si", 0.6265, 0.8764, 0.0462], ["Si", 0.8706, 0.6162, 0.0413], ["Si", 0.98, 0.2618, 0.9973], ["Si", 0.276, 0.9839, 0.996], ["Si", 0.0306, 0.7202, 0.0044], ["Si", 0.246, 0.5162, 0.0007], ["Si", 0.5178, 0.2238, 0.0035], ["Si", 0.7277, 0.0165, 0.9987], ["Si", 0.4803, 0.7771, 0.0021], ["Si", 0.7655, 0.4635, 0.9951], ["O", 0.0389, 0.869, 0.5684], ["Sc", 0.7397, 0.0773, 0.8766], ["Zr", 0.8489, 0.8661, 0.5501], ["O", 0.3518, 0.2585, 0.8714], ["O", 0.3494, 0.437, 0.8141], ["O", 0.2014, 0.6879, 0.6317], ["O", 0.2623, 0.8172, 0.4982], ["Zr", 0.0788, 0.6102, 0.9092], ["O", 0.955, 0.4877, 0.509], ["O", 0.0039, 0.7274, 0.8623], ["O", 0.7296, 0.9908, 0.5618], ["O", 0.1232, 0.4203, 0.903], ["O", 0.2387, 0.0445, 0.9478], ["O", 0.8398, 0.2703, 0.7447], ["O", 0.8895, 0.3832, 0.8271], ["O", 0.395, 0.6261, 0.6781], ["Zr", 0.6097, 0.6261, 0.9078], ["Sc", 0.1953, 0.2283, 0.717], ["O", 0.7027, 0.9345, 0.8306], ["Sc", 0.5015, 0.4762, 0.7043], ["O", 0.982, 0.2888, 0.5832], ["Sc", 0.0462, 0.9351, 0.7249], ["Zr", 0.5758, 0.1186, 0.5614], ["O", 0.498, 0.4826, 0.8863], ["O", 0.0451, 0.5782, 0.7898], ["O", 0.0272, 0.2023, 0.8586], ["O", 0.4375, 0.5902, 0.5758], ["Sc", 0.5943, 0.2993, 0.9083], ["O", 0.5273, 0.7042, 0.8503], ["Sc", 0.8278, 0.1928, 0.6839], ["O", 0.0871, 0.4839, 0.7017], ["O", 0.091, 0.9571, 0.6563], ["O", 0.7061, 0.793, 0.6825], ["O", 0.3107, 0.8827, 0.5927], ["Sc", 0.2071, 0.4725, 0.7654], ["Sc", 0.0219, 0.1082, 0.6198], ["O", 0.6277, 0.1258, 0.9902], ["O", 0.7397, 0.7434, 0.5112], ["Sc", 0.513, 0.1414, 0.6892], ["O", 0.3384, 0.8324, 0.802], ["O", 0.785, 0.5802, 0.7159], ["O", 0.8838, 0.3737, 0.9802], ["Sc", 0.7004, 0.0353, 0.7668], ["O", 0.9238, 0.9723, 0.8777], ["O", 0.5859, 0.77, 0.5953], ["O", 0.0163, 0.205, 0.9481], ["Sc", 0.9044, 0.8763, 0.8138], ["O", 0.1301, 0.6123, 0.9839], ["O", 0.9967, 0.7628, 0.9527], ["Zr", 0.9623, 0.6064, 0.7275], ["O", 0.5638, 0.5609, 0.4896], ["O", 0.5687, 0.1677, 0.7605], ["O", 0.0289, 0.2225, 0.673], ["O", 0.0045, 0.7643, 0.7014], ["Sc", 0.5196, 0.8796, 0.8245], ["O", 0.5537, 0.4002, 0.7658], ["Sc", 0.0778, 0.0712, 0.9003], ["O", 0.4699, 0.0186, 0.5134], ["O", 0.3229, 0.1396, 0.6744], ["Zr", 0.6009, 0.6264, 0.5511], ["O", 0.2498, 0.9169, 0.7258], ["Zr", 0.5154, 0.54, 0.8133], ["Zr", 0.3865, 0.7756, 0.732], ["Sc", 0.7607, 0.6388, 0.6479], ["O", 0.5457, 0.724, 0.9571], ["O", 0.8429, 0.7183, 0.7857], ["O", 0.4261, 0.8617, 0.6723], ["Zr", 0.249, 0.0038, 0.7938], ["O", 0.3795, 0.878, 0.9834], ["O", 0.609, 0.5347, 0.6516], ["Sc", 0.98, 0.2201, 0.7916], ["O", 0.7626, 0.7063, 0.8871], ["O", 0.8133, 0.3465, 0.6476], ["O", 0.2235, 0.2651, 0.5095], ["O", 0.5906, 0.2936, 0.8413], ["Sc", 0.9983, 0.3976, 0.6423], ["O", 0.5506, 0.3092, 0.674], ["Sc", 0.8728, 0.5851, 0.8353], ["O", 0.6312, 0.1394, 0.4746], ["Zr", 0.8498, 0.3676, 0.5462], ["O", 0.7321, 0.509, 0.5743], ["O", 0.3889, 0.3896, 0.4699], ["O", 0.2303, 0.6148, 0.8692], ["Zr", 0.1949, 0.9376, 0.5427], ["O", 0.9194, 0.5232, 0.899], ["O", 0.8219, 0.2842, 0.4892], ["Sc", 0.8645, 0.832, 0.915], ["O", 0.8846, 0.8816, 0.474], ["Sc", 0.6452, 0.3746, 0.622], ["O", 0.2118, 0.0221, 0.8605], ["O", 0.191, 0.1003, 0.5848], ["Sc", 0.2375, 0.5283, 0.6642], ["O", 0.428, 0.0492, 0.8281], ["O", 0.1927, 0.3951, 0.6197], ["O", 0.114, 0.3229, 0.7695], ["Sc", 0.1709, 0.7189, 0.8128], ["O", 0.5246, 0.637, 0.7535], ["O", 0.945, 0.5843, 0.6427], ["Zr", 0.4077, 0.7343, 0.6184], ["O", 0.2531, 0.6538, 0.7548], ["O", 0.086, 0.8738, 0.7927], ["O", 0.8586, 0.055, 0.6366], ["Sc", 0.7044, 0.9422, 0.6403], ["Sc", 0.6928, 0.7312, 0.7435], ["O", 0.0941, 0.0948, 0.7569], ["O", 0.566, 0.104, 0.8984], ["Sc", 0.279, 0.9722, 0.6559], ["Zr", 0.2609, 0.2698, 0.5747], ["O", 0.1227, 0.632, 0.4727], ["O", 0.5619, 0.8755, 0.7596], ["O", 0.785, 0.1554, 0.8156], ["O", 0.0719, 0.0208, 0.4968], ["O", 0.7709, 0.9606, 0.9503], ["Zr", 0.7242, 0.3307, 0.7948], ["O", 0.8395, 0.7878, 0.6085], ["O", 0.6888, 0.4864, 0.9484], ["O", 0.3146, 0.1645, 0.765], ["O", 0.3167, 0.4065, 0.7139], ["O", 0.5587, 0.0614, 0.6241], ["Sc", 0.0351, 0.7615, 0.6325], ["Zr", 0.3055, 0.4349, 0.888], ["Zr", 0.9407, 0.3347, 0.895], ["O", 0.4364, 0.2458, 0.5749], ["O", 0.6922, 0.2633, 0.5674], ["O", 0.7754, 0.2504, 0.9047], ["O", 0.6966, 0.5184, 0.8235], ["O", 0.6889, 0.0644, 0.697], ["Zr", 0.4417, 0.2457, 0.8026], ["Sc", 0.3792, 0.0927, 0.8946], ["O", 0.8732, 0.9637, 0.7558], ["O", 0.4645, 0.2722, 0.9562], ["O", 0.3131, 0.4884, 0.9538]]}, "definitions": "The barrier for holes is the channel's valence edge less the insulator's, and that for electrons is the insulator's conduction edge less the channel's. By our own rule, the glass's valence edge passes over one filled level for every 20 anions, which in oxides usually puts it 0.2 to 0.7 eV under the highest, and with nitrogen can put it further. Its conduction edge passes over up to as many empty levels that are spread over fewer than ten atoms.", "run_times": ["r²SCAN and HSE06 on the channel's crystal in our DFT code (8 atoms): 26 s on 16 vCPUs (Intel Xeon).", "melt, quench and vibrations of the glass with PET-MAD, 6 runs (108 atoms): 1,836 to 2,384 s each on 4 vCPUs (AMD EPYC).", "r²SCAN relaxation of the glass in our DFT code, 6 runs (108 atoms): 117 to 609 s each on 16 vCPUs (AMD EPYC, Intel Xeon).", "levels of the glass in our DFT code, once with HSE06 and twice with dielectric-dependent PBE0, 6 runs (108 atoms): 247 to 283 s each on 16 vCPUs (AMD EPYC).", "melt and quench of the insulator on the channel with PET-MAD, 10 runs (220 atoms): 997 to 1,579 s each on 16 vCPUs (AMD EPYC).", "r²SCAN relaxation of the stack in our DFT code, 10 runs (220 atoms): 108 to 362 s each on 16 vCPUs (AMD EPYC, Intel Xeon)."]}